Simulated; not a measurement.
{"formula": "V4Zn", "space_group": "I4/mmm", "property": "altermagnetism and spin splitting", "method": {"name": "r²SCAN", "program": "dft", "known_error": "Its classing of a given order agreed with a second analysis for all 137 antiferromagnets in our tests, so it is as sure as the calculated order and structure."}, "notes": ["The remaining notes are on the crystal's structure and ground state.", "r²SCAN can give a metal moments that are too large, or that the real one lacks, and can choose the wrong order."], "caution": "The crystal's structure or ground state is in some doubt; see the notes after the results.", "structure": {"cell": {"a": 3.036, "c": 14.903}, "sites": [["V", "4e", 0, 0, 0.2014], ["V", "4e", 0, 0, 0.3951], ["Zn", "2a", 0, 0, 0]], "relaxed_in": "r²SCAN", "starting_structure": "a calculated one from the Alexandria database"}, "values": {"is_altermagnet": false, "largest_spin_moment_within_a_sphere_μB": 1.43}, "ground_state": {"method": "r²SCAN", "program": "dft", "energy_above_hull_meV_per_atom": 17, "magnetic_order": "antiferromagnetic"}, "notes_on_the_results": {"notes": ["In the calculated order, spins are opposed in all of the V2–V2 pairs at 3.04 Å and in all at 3.13 Å. An element's sites are numbered as they come in the structure. The real crystal's pattern can be another.", "It isn't an altermagnet, since a translation takes one spin's atoms to the other's, which makes the two spins' bands the same at every k-point. None of the orders that were searched is one.", "The remaining notes are on the crystal's structure and ground state.", "In its magnetic order, a distortion strains the crystal by up to 0.6%, which is averaged out in the structure that is given."]}}